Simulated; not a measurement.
{"formula": "Ba8BiP4", "space_group": "F-43m", "property": "orbital make-up of the electronic states", "method": {"name": "r²SCAN+rVV10, with Löwdin's projections of the states", "program": "our DFT code", "known_error": "In our tests on 61 crystals, our DFT code and VASP agreed within 0.05 eV on a centre and 1 point on a share nine times in ten, but another choice of orbitals often changes a share by 10 to 60% of itself, and typically moves a centre by 0.1 eV, or by 0.3 for an early metal's d and 0.7 for a metal's p."}, "notes": ["Our DFT code projects the states on free atoms' orbitals, made orthogonal by Löwdin's method, and our own script averages over energy, so counts and shares are approximate.", "A shell's centre is the mean energy of the middle 80% of its filled states, over all its element's atoms, and its marks are the means around their 10% and 90% points. Its count includes its share of the bonds, so a formally empty shell has one too.", "Energies are from the valence-band top, and states are counted down to −17 eV. A shell may have gaps between its marks, so its centre is a mean and needn't be a level. Weight in a distant band can pull a mark far out, and the centre too.", "The shares of the highest filled and the lowest empty state are means over any states that are degenerate with them. Those within 0.3 eV can differ, since a flatter band nearby can outweigh that state.", "The empty d shell of Ba is projected on for the shares, and not for the counts.", "The d shell of Ba is wide enough to take in part of the neighbours' states, so its weight in the filled states can be too high.", "These states are calculated without spin–orbit coupling, which would split Ba 5p and Bi 6p.", "The remaining notes are on the crystal's structure and ground state.", "Without spin–orbit coupling, the gap in r²SCAN+rVV10 of a compound of Pb, Bi or Po can be far wider than the real one, as it is in PbTe and Bi₂Te₃.", "r²SCAN+rVV10 can choose the wrong magnetic order, or give one to a crystal that really has none."], "caution": "Some of these results are doubtful; see the notes after them.", "structure": {"cell": {"a": 13.562}, "sites": [["Ba", "16e", 0.1424, 0.1424, 0.1424], ["Ba", "16e", 0.6116, 0.6116, 0.6116], ["Bi", "4a", 0, 0, 0], ["P", "16e", 0.3784, 0.3784, 0.3784]], "relaxed_in": "r²SCAN+rVV10", "starting_structure": "a calculated one from the Alexandria database"}, "values": {"filled_shells": {"Ba 5p": {"electrons_per_atom": 6.0, "centre_eV": -13.58, "lower_mark_eV": -14.0, "upper_mark_eV": -13.2}, "Bi 6s": {"electrons_per_atom": 1.8, "centre_eV": -9.37, "lower_mark_eV": -10.4, "upper_mark_eV": -9.2}, "Bi 6p": {"electrons_per_atom": 4.9, "centre_eV": -0.72, "lower_mark_eV": -1.6, "upper_mark_eV": -0.5}, "P 3p": {"electrons_per_atom": 5.0, "centre_eV": -1.26, "lower_mark_eV": -1.9, "upper_mark_eV": -0.8}}, "shares_within_0.3_eV_of_the_valence_band_top_percent": {"Ba 5d": 36, "P 3p": 13, "Bi 6p": 11, "the rest": 40}, "shares_within_0.3_eV_of_the_conduction_band_bottom_percent": {"Ba 5d": 38, "P 3p": 7, "Bi 6p": 2, "the rest": 52}, "shares_of_the_highest_filled_state_percent": {"Ba 5d": 41, "P 3p": 13, "Bi 6p": 12, "the rest": 35}, "shares_of_the_lowest_empty_state_percent": {"Ba 5d": 22, "P 3p": 8, "Bi 6p": 1, "the rest": 69}}, "ground_state": {"method": "r²SCAN+rVV10", "program": "our DFT code", "energy_above_hull_meV_per_atom": 135, "magnetic_order": "antiferromagnetic"}, "notes_on_the_results": {"notes": ["The highest energy at which Ba 5p holds most of the states is −13.19 eV, and the next band begins 3.70 eV above that.", "The rest of the states lies in shells that aren't named, such as most elements' outer s, or in no orbital, as between the atoms. At the valence-band top and conduction-band bottom it is so large that the named shells are a poor description. Most metals' empty p shells aren't projected on, so their neighbours' counts and shares take in part of that weight.", "The remaining notes are on the crystal's structure and ground state.", "Each spin is spread over several atoms or lies between them. The spin density's absolute value adds up to 0.99 μB per formula unit, and the moments within atomic spheres, without their signs, to 0.13. The state that counts as parallel spins has a net moment of 1.00 μB per formula unit."]}, "run_times": {"this_property": ["Our DFT code, r²SCAN+rVV10 single point with density of states, 2 runs (26 atoms, 4×4×4 k-mesh, 7×7×7 k-mesh for the density of states, spin-polarised): 7.0 to 7.1 min each on 16 vCPUs (Intel Xeon).", "Of these, the runs added for the analysis of the shells (methods run: r²SCAN+rVV10) used 1.9 vCPU-hours.", "Of these, the runs added for the analysis of the band edges (methods run: r²SCAN+rVV10) used 1.9 vCPU-hours.", "A calculation may also rest on runs that weren't added for it."]}}